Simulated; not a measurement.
{"formula": "Li2Cd(CO3)2", "space_group": "R-3", "property": "relaxed structure and formation energy", "method": {"name": "r²SCAN+rVV10", "program": "dft", "known_error": "On layered crystals in our tests, it missed measured formation enthalpies by 0.08 eV per atom and volumes by 1.9% on average. Its competing phases and elements may have used any of our builds. Put on one zero, their energies agreed within 0.13 meV per atom in nine of ten, but about one magnetic run in fifty ended in another state."}, "notes": ["The hull is built from a list of measured and predicted phases of these elements, in the same method. Most of those were relaxed by a learned potential and then loosely by DFT, which in a few left the potential's cell as it was.", "The formation energy is relative to bcc Li, hcp Cd, graphite and O₂ molecules.", "Our list of phases has no other structure of this formula, so none was compared.", "The gap in r²SCAN+rVV10 is typically 20 to 30% too narrow, by our tests."], "structure": {"cell": {"a": 4.791, "c": 16.693}, "sites": [["Li", "6c", 0, 0, 0.2009], ["Cd", "3a", 0, 0, 0], ["C", "6c", 0, 0, 0.4181], ["O", "18f", 0.0024, 0.2699, 0.4189]], "relaxed_in": "r²SCAN+rVV10", "before_relaxation": {"source": "a calculated one, made by putting other elements into a structure from the Materials Project or the Crystallography Open Database and relaxing it with the learned potential PET-OMat", "space_group": "R-3", "cell": {"a": 4.924, "c": 17.57}, "sites": [["Li", "6c", 0, 0, 0.218], ["Cd", "3a", 0, 0, 0], ["C", "6c", 0, 0, 0.4149], ["O", "18f", 0.0025, 0.2652, 0.4152]]}}, "values": {"formation_energy_eV_per_atom": -1.791, "energy_above_hull_meV_per_atom": 30, "cohesive_energy_eV_per_atom": 5.16, "band_gap_eV": 3.91, "gap_is_direct": false, "least_direct_gap_eV": 4.9, "density_g_per_cm3": 3.7, "volume_Å3_per_atom": 10.05, "magnetic_order": "none", "dimensions_of_bonding": 3, "is_polar": false, "nearest_neighbours_Å": {"C–O": 1.29, "Li–O": 1.93, "Cd–O": 2.28}, "neighbours": {"Li": "6 O (3 at 1.93 and 3 at 2.62 Å) [LiO₆ octahedron, uneven bonds, angles 72 to 105°]", "Cd": "6 O at 2.28 Å [CdO₆ octahedron, angles 85 to 95°]", "C": "3 O at 1.29 Å", "O": "1 C at 1.29 Å, 2 Li at 1.93 and 2.62 Å and 1 Cd at 2.28 Å"}, "shortest_distances_of_other_pairs_Å": {"Li–C": 2.88, "Li–Li": 2.99, "Li–Cd": 3.35}, "lowest_mixture_of_other_formulas": [{"formula": "Li2CO3", "space_group": "C2/c", "share_of_atoms": 0.545, "formation_energy_eV_per_atom": -2.05, "structure_is_from": "the Materials Project"}, {"formula": "CdCO3", "space_group": "R-3c", "share_of_atoms": 0.455, "formation_energy_eV_per_atom": -1.547, "structure_is_from": "the Materials Project"}], "energy_above_that_mixture_meV_per_atom": 30}, "notes_on_the_results": {"notes": ["DFT reaches this structure both by itself and after a learned potential has taken the relaxation's first steps. No distortion of lower symmetry was looked for, except any that an order of spins or orbitals brings, so the crystal may be unstable against one.", "Through its 6 O, Li shares a face with 1 Cd, edges with 3 Li, and corners with 3 Cd and 6 C. Through its 6 O, Cd shares faces with 2 Li, and corners with 6 Li and 6 C. Through its 3 O, C shares corners with 6 Li and 3 Cd.", "The strongest bonds, judged by their lengths, form layers, but the longer bonds between those, of which the shortest is Li–O at 2.62 Å, add up to enough for the network to count as three-dimensional.", "No moments survive from a start with parallel spins.", "The band gap is indirect, from the zone-boundary point k = (0, 0.5, 1) to Γ. The least direct gap lies at Γ. Here k is in the reciprocal axes of the conventional cell."]}, "run_times": {"relaxation_and_ground_state": ["r²SCAN+rVV10 single point, 2 runs (11 atoms, 81 k-points, spin-polarised): 4 to 8 s each on 4 vCPUs (Intel Xeon).", "r²SCAN+rVV10 single point (11 atoms, 432 k-points): 7 s on 16 vCPUs (Intel Xeon).", "r²SCAN+rVV10 relaxation, 2 runs (11 atoms): 8 s (81 k-points, 9 steps) and 8 s (4×4×4 k-mesh, 8 steps) on 4 vCPUs (AMD EPYC 9R45).", "r²SCAN+rVV10 single point with band energies (11 atoms, 81 k-points, bands at 138 k-points): 9 s on 4 vCPUs (Intel Xeon 6975P-C).", "r²SCAN+rVV10 single point with band energies (11 atoms, 81 k-points, bands at 31 k-points): 3 s on one H100 GPU.", "Together these used 4.3 vCPU-minutes and 3 s of an H100."]}}